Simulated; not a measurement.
{"formula": "BiSiSe3", "space_group": "R-3", "property": "point defect", "of": {"defect": "interstitial H"}, "method": {"name": "HSE06 supercell at one k-point, with the atoms held where r²SCAN+rVV10 left them after a search in PBEsol, and corrected for its size", "program": "VASP 6.6.1, with our DFT code for the band gap and the permittivities, our DFT code for the step to the valence-band top, and pydefect 0.10.1 for the correction", "known_error": "Hydrogen's levels were 0.09 eV from measured ones on average in eight semiconductors. Any check of this hybrid's levels against measurement, here or in the notes, used r²SCAN's step from the supercell's highest filled level to the valence-band top. None was repeated with the hybrid's own step, which is used here. That step is calculated in our DFT code, and is taken to be the same in VASP."}, "notes": ["Charges from +1 to −1 were calculated, in a supercell of 50 atoms whose images lie 10.4 Å apart. There, at one mean-value k-point, away from Γ, VASP relaxed 13 defect structures with PBEsol, and then, with r²SCAN+rVV10, the best at each charge that the defect held. A relaxation stops, often at its first step in the second functional, once it is predicted to gain under 4 meV more in the first or 8 meV in the second, and that gain is counted. One that runs out of steps may have up to 50 meV left. The size correction (after Kumagai and Oba) uses a static permittivity of 7 to 29 by axis.", "Only its likeliest places were calculated, so a lower one may have been missed. Only the nearest neighbours are listed, so longer bonds may be left out.", "The remaining notes are on the crystal's structure and ground state.", "The ground state's two gaps alone don't show whether spin–orbit coupling has inverted the bands.", "Without spin–orbit coupling, the gap in r²SCAN+rVV10 of a compound of Pb, Bi or Po can be far wider than the real one, as it is in PbTe and Bi₂Te₃.", "With spin–orbit coupling a gap in r²SCAN+rVV10 is usually too narrow, unless the bands are inverted, so it needn't be nearer the real one than the gap without."], "values": {"host_band_gap_eV": 1.3, "stable_charges": [1, -1], "transition_levels": [{"charges": "+1/-1", "above_valence_band_eV": 0.59, "below_conduction_band_eV": 0.71}]}, "structure": {"cell": {"a": 6.797, "c": 20.546}, "sites": [["Bi", "6c", 0, 0, 0.1671], ["Si", "6c", 0, 0, 0.4442], ["Se", "18f", 0.0018, 0.3207, 0.5908]], "relaxed_in": "r²SCAN+rVV10", "starting_structure": "a guess, made by putting other elements into another crystal's structure, and relaxing or resizing it with learned potentials"}, "ground_state": {"method": "r²SCAN+rVV10", "program": "our DFT code", "energy_above_hull_meV_per_atom": 0, "magnetic_order": "none"}, "notes_on_the_results": {"notes": ["VASP then ran HSE06 on three of the defect's structures and on the perfect cell, with the atoms held. Those are the states that were stable in r²SCAN or might become so, and the hybrid hasn't tested any other charge. The valence-band top is the perfect cell's highest level, moved by HSE06's own step from its k-point to the true top, and the gap of 1.3 eV is HSE06's by our DFT code. These values leave out spin–orbit coupling, which narrows the ground state's gap by 0.52 eV. The step from the perfect cell's highest filled level to the valence-band top is 0.53 eV, by two HSE06 runs in our DFT code on r²SCAN+rVV10's structures: the perfect supercell at its one k-point, and the crystal's own cell on a k-mesh. Having only one k-point shifts that level, usually downwards through the exact exchange, and counting the step from it cancels that error.", "As the Fermi level rises through the gap, the defect's charge goes from +1 to −1. (+1/−1) lies 0.59 eV above the valence-band top and 0.71 eV below the conduction-band bottom. It takes more than one electron at once (negative U), and there the charge 0 lies 0.43 eV higher.", "Counting from the valence-band top, the study from r²SCAN+rVV10's energies, in the same gap, has (+1/−1) at 0.54 eV.", "At a charge of +1, it has 1 Se at 1.59 Å. At a charge of −1, it has 1 Si at 1.48 Å."]}, "run_times": {"this_property": ["Our DFT code, r²SCAN single point, 2 runs (10 atoms): 10 s (50 k-points) and 22 s (196 k-points) on 4 vCPUs (Intel Xeon).", "Our DFT code, r²SCAN single point with band energies, 2 runs (10 atoms, 50 k-points): 9 s (bands at 3 k-points) and 19 s (bands at 36 k-points) on 4 vCPUs.", "Our DFT code, HSE06 single point with band energies (10 atoms, 4×4×4 k-mesh, bands at 1 k-point): 2.0 min on 16 vCPUs (Intel Xeon).", "Our DFT code, r²SCAN single point with band energies (10 atoms, 81 k-points, bands at 4 k-points): 10 s on 4 vCPUs (Intel Xeon).", "Our DFT code, r²SCAN DFPT Γ-point phonons, permittivity and Born charges with their ground state (10 atoms, 98 k-points, further k-points of its own for the field's response): 97 s on 16 vCPUs (Intel Xeon).", "pydefect, finite-size charge corrections, 20 runs: 2 to 4 s each on 4 vCPUs, summing to 57 s.", "Our DFT code, HSE06 single point of the perfect supercell for the step to the valence-band top (50 atoms, 1 k-point): 10 s on 16 vCPUs (Intel Xeon).", "Our DFT code, HSE06 single point with band edges for the step to the valence-band top (10 atoms, 100 k-points): 12 s on 16 vCPUs (Intel Xeon).", "Its runs, timed or not, include those on the perfect crystal, and the semilocal search for the defect's structures."]}}